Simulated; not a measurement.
{"material": "amorphous Pr₀.₆Ti₀.₄O₁.₀₃N₀.₄₄ on GaN", "family": "amorphous insulators on GaN and silicon carbide", "design": {"channel": "GaN", "host": "Pr", "guest": "Ti", "share": 0.4, "nitrogen": 0.3}, "what": "one periodic stack of amorphous Pr₀.₆Ti₀.₄O₁.₀₃N₀.₄₄ and GaN(0001), with two interfaces", "formula": "Ga120Pr25Ti17H18N141O49", "method": "Quenched from the melt with the learned potential PET-MAD, and partly relaxed in r²SCAN (our DFT code) with the channel's inner planes held. The barriers use this stack's line-up, HSE06 edges for the channel, and dielectric-dependent PBE0 edges for the vibrating glass. The channel is two mirrored halves, whose backs are capped with hydrogen and face each other across a gap.", "check_against_measurements": {"summary": "Barriers for holes were compared with 18 photoemission values from three groups, mostly of simple oxides on GaN. A change of insulator within one group's values was 0.63 eV off, against 1.03 eV for predicting no change, but among the metal oxides alone it was hardly better than predicting no change. Barriers for electrons failed the same check (1.6 eV off, no better than no change), and oxynitrides, the interface's own dipole and the other properties are unchecked.", "properties": {"barrier for holes": {"bar": "missed, with an error in a change of 0.63 eV, where 0.5 was allowed and predicting no change gives 1.03", "least_change_taken_as_resolved": "0.65 eV"}}, "failed": {"barrier for electrons": "an error in a change of 1.63 eV, against a bar of 0.50 and 1.60 for predicting no change"}}, "known_limit": "Against 12 measured cases on GaN and SiC, ten of this method's conduction edges were within about 0.8 eV, as often high as low. MgO's was about 3 eV too low, and that of an oxide of Al and Ti 1.5 eV too high. So a change in the barrier for electrons between insulators was no better than predicting none. Where our DFT code holds a lanthanide's 4f shell in the core, it uses pslibrary's PAW files with an added f projector. That projector was set by agreement with VASP, so a repeat in VASP isn't wholly independent.", "caveats": ["The learned potential treated Pr as La. DFT has Pr with its 4f shell in the core, so the edges leave out any 4f levels.", "By our own rule, a cell is partly crystallised if its cations' strongest Bragg peak is over half a perfect crystal's. Glassy ones have 0.15 to 0.4 of it, and some lie between.", "The hybrid's gaps of these glasses can miss those of real films by about 2 eV either way. Silica's is 9.9 eV against a measured 8.9 (Afanas'ev and Stesmans, 2000), and MgO's barriers on GaN are 2.3 eV for holes and 0.1 for electrons, against a measured 1.2 and 2.8 (Supardan and colleagues, 2019)."], "quench_ps": 14.1, "partly_crystallised": false, "strongest_bragg_peak_of_the_cations": 0.211, "barriers_ev": {"electrons": 0.988, "holes": -0.256}, "r2scan_gap_at_one_k_point_ev": 1.613, "largest_force_left_ev_angstrom": 0.04, "structure_from_learned_potential": {"lattice_angstrom": [[9.567, 5.524, 0.0], [-9.567, 5.524, 0.0], [0.0, 0.0, 47.192]], "sites_fractional": [["Ga", 0.9946, 0.4931, 0.5861], ["Ga", 0.1592, 0.8378, 0.5956], ["Ga", 0.9953, 0.0057, 0.5928], ["Ga", 0.1611, 0.3449, 0.5971], ["Ga", 0.3348, 0.6706, 0.5949], ["Ga", 0.3243, 0.1649, 0.5955], ["Ga", 0.4916, 0.4945, 0.5961], ["Ga", 0.6627, 0.8199, 0.5924], ["Ga", 0.4913, 0.9998, 0.5951], ["Ga", 0.6609, 0.331, 0.5969], ["Ga", 0.8328, 0.669, 0.5933], ["Ga", 0.8165, 0.1564, 0.5971], ["N", 0.1625, 0.6676, 0.5827], ["N", 0.3244, 0.9992, 0.5812], ["N", 0.1635, 0.1766, 0.582], ["N", 0.3308, 0.5029, 0.581], ["N", 0.4987, 0.8352, 0.581], ["N", 0.4948, 0.3293, 0.5824], ["N", 0.6606, 0.6522, 0.5794], ["N", 0.8246, 0.9969, 0.5808], ["N", 0.6586, 0.1663, 0.5814], ["N", 0.8283, 0.4972, 0.5812], ["N", 0.9969, 0.8378, 0.5801], ["N", 0.9875, 0.3226, 0.5805], ["Ga", 0.1687, 0.6693, 0.5391], ["Ga", 0.3328, 0.0006, 0.5398], ["Ga", 0.1671, 0.1686, 0.5401], ["Ga", 0.3335, 0.5001, 0.5398], ["Ga", 0.5003, 0.8343, 0.5396], ["Ga", 0.4995, 0.333, 0.5404], ["Ga", 0.6653, 0.6643, 0.5388], ["Ga", 0.832, 1.0, 0.5395], ["Ga", 0.666, 0.1668, 0.5401], ["Ga", 0.8299, 0.4991, 0.5388], ["Ga", 0.0, 0.8342, 0.5391], ["Ga", 0.9987, 0.3289, 0.5388], ["N", 0.0, 0.5, 0.5259], ["N", 0.1667, 0.8333, 0.5259], ["N", 0.0, 0.0, 0.5259], ["N", 0.1667, 0.3333, 0.5259], ["N", 0.3333, 0.6667, 0.5259], ["N", 0.3333, 0.1667, 0.5259], ["N", 0.5, 0.5, 0.5259], ["N", 0.6667, 0.8333, 0.5259], ["N", 0.5, 0.0, 0.5259], ["N", 0.6667, 0.3333, 0.5259], ["N", 0.8333, 0.6667, 0.5259], ["N", 0.8333, 0.1667, 0.5259], ["Ga", 0.0, 0.5, 0.4845], ["Ga", 0.1667, 0.8333, 0.4845], ["Ga", 0.0, 0.0, 0.4845], ["Ga", 0.1667, 0.3333, 0.4845], ["Ga", 0.3333, 0.6667, 0.4845], ["Ga", 0.3333, 0.1667, 0.4845], ["Ga", 0.5, 0.5, 0.4845], ["Ga", 0.6667, 0.8333, 0.4845], ["Ga", 0.5, 0.0, 0.4845], ["Ga", 0.6667, 0.3333, 0.4845], ["Ga", 0.8333, 0.6667, 0.4845], ["Ga", 0.8333, 0.1667, 0.4845], ["N", 0.1667, 0.6667, 0.4709], ["N", 0.3333, 1.0, 0.4709], ["N", 0.1667, 0.1667, 0.4709], ["N", 0.3333, 0.5, 0.4709], ["N", 0.5, 0.8333, 0.4709], ["N", 0.5, 0.3333, 0.4709], ["N", 0.6667, 0.6667, 0.4709], ["N", 0.8333, 1.0, 0.4709], ["N", 0.6667, 0.1667, 0.4709], ["N", 0.8333, 0.5, 0.4709], ["N", 0.0, 0.8333, 0.4709], ["N", 1.0, 0.3333, 0.4709], ["Ga", 0.1667, 0.6667, 0.4294], ["Ga", 0.3333, 1.0, 0.4294], ["Ga", 0.1667, 0.1667, 0.4294], ["Ga", 0.3333, 0.5, 0.4294], ["Ga", 0.5, 0.8333, 0.4294], ["Ga", 0.5, 0.3333, 0.4294], ["Ga", 0.6667, 0.6667, 0.4294], ["Ga", 0.8333, 1.0, 0.4294], ["Ga", 0.6667, 0.1667, 0.4294], ["Ga", 0.8333, 0.5, 0.4294], ["Ga", 0.0, 0.8333, 0.4294], ["Ga", 1.0, 0.3333, 0.4294], ["N", 0.0, 0.5, 0.4159], ["N", 0.1667, 0.8333, 0.4159], ["N", 0.0, 0.0, 0.4159], ["N", 0.1667, 0.3333, 0.4159], ["N", 0.3333, 0.6667, 0.4159], ["N", 0.3333, 0.1667, 0.4159], ["N", 0.5, 0.5, 0.4159], ["N", 0.6667, 0.8333, 0.4159], ["N", 0.5, 0.0, 0.4159], ["N", 0.6667, 0.3333, 0.4159], ["N", 0.8333, 0.6667, 0.4159], ["N", 0.8333, 0.1667, 0.4159], ["Ga", 0.0, 0.5, 0.3744], ["Ga", 0.1667, 0.8333, 0.3744], ["Ga", 0.0, 0.0, 0.3744], ["Ga", 0.1667, 0.3333, 0.3744], ["Ga", 0.3333, 0.6667, 0.3744], ["Ga", 0.3333, 0.1667, 0.3744], ["Ga", 0.5, 0.5, 0.3744], ["Ga", 0.6667, 0.8333, 0.3744], ["Ga", 0.5, 0.0, 0.3744], ["Ga", 0.6667, 0.3333, 0.3744], ["Ga", 0.8333, 0.6667, 0.3744], ["Ga", 0.8333, 0.1667, 0.3744], ["N", 0.1667, 0.6667, 0.3608], ["N", 0.3333, 1.0, 0.3608], ["N", 0.1667, 0.1667, 0.3608], ["N", 0.3333, 0.5, 0.3608], ["N", 0.5, 0.8333, 0.3608], ["N", 0.5, 0.3333, 0.3608], ["N", 0.6667, 0.6667, 0.3608], ["N", 0.8333, 1.0, 0.3608], ["N", 0.6667, 0.1667, 0.3608], ["N", 0.8333, 0.5, 0.3608], ["N", 0.0, 0.8333, 0.3608], ["N", 1.0, 0.3333, 0.3608], ["H", 0.3333, 1.0, 0.3392], ["H", 0.1667, 0.1667, 0.3392], ["H", 0.3333, 0.5, 0.3392], ["H", 0.5, 0.8333, 0.3392], ["H", 0.6667, 0.6667, 0.3392], ["H", 0.6667, 0.1667, 0.3392], ["H", 0.8333, 0.5, 0.3392], ["H", 0.0, 0.8333, 0.3392], ["H", 1.0, 0.3333, 0.3392], ["Ga", 0.9963, 0.4964, 0.999], ["Ga", 0.1613, 0.83, 0.0034], ["Ga", 0.0047, 0.0051, 0.9989], ["Ga", 0.1765, 0.337, 0.9958], ["Ga", 0.3319, 0.6679, 0.0098], ["Ga", 0.332, 0.1599, 0.9997], ["Ga", 0.501, 0.4995, 0.0073], ["Ga", 0.6626, 0.8271, 0.9974], ["Ga", 0.4891, 0.9874, 0.9971], ["Ga", 0.6662, 0.3335, 0.0008], ["Ga", 0.8349, 0.6674, 0.9988], ["Ga", 0.8322, 0.1616, 0.9979], ["N", 0.1612, 0.661, 0.0148], ["N", 0.3316, 0.9944, 0.0149], ["N", 0.1712, 0.1716, 0.0131], ["N", 0.3346, 0.5009, 0.015], ["N", 0.5014, 0.8332, 0.0145], ["N", 0.4978, 0.3306, 0.0139], ["N", 0.6689, 0.6654, 0.0139], ["N", 0.83, 0.9957, 0.0124], ["N", 0.6614, 0.1606, 0.011], ["N", 0.8333, 0.5002, 0.0135], ["N", 0.9954, 0.8335, 0.0138], ["N", 0.0022, 0.3304, 0.0112], ["Ga", 0.1635, 0.6657, 0.0567], ["Ga", 0.3342, 0.9998, 0.0555], ["Ga", 0.1671, 0.1672, 0.0543], ["Ga", 0.3316, 0.4973, 0.057], ["Ga", 0.5034, 0.8368, 0.056], ["Ga", 0.4995, 0.3308, 0.056], ["Ga", 0.6693, 0.6689, 0.0556], ["Ga", 0.8335, 0.9999, 0.054], ["Ga", 0.6662, 0.1651, 0.0539], ["Ga", 0.8336, 0.5006, 0.0549], ["Ga", 0.9985, 0.834, 0.0551], ["Ga", 0.0004, 0.3323, 0.0536], ["N", 0.0, 0.5, 0.0686], ["N", 0.1667, 0.8333, 0.0686], ["N", 0.0, 0.0, 0.0686], ["N", 0.1667, 0.3333, 0.0686], ["N", 0.3333, 0.6667, 0.0686], ["N", 0.3333, 0.1667, 0.0686], ["N", 0.5, 0.5, 0.0686], ["N", 0.6667, 0.8333, 0.0686], ["N", 0.5, 0.0, 0.0686], ["N", 0.6667, 0.3333, 0.0686], ["N", 0.8333, 0.6667, 0.0686], ["N", 0.8333, 0.1667, 0.0686], ["Ga", 0.0, 0.5, 0.1101], ["Ga", 0.1667, 0.8333, 0.1101], ["Ga", 0.0, 0.0, 0.1101], ["Ga", 0.1667, 0.3333, 0.1101], ["Ga", 0.3333, 0.6667, 0.1101], ["Ga", 0.3333, 0.1667, 0.1101], ["Ga", 0.5, 0.5, 0.1101], ["Ga", 0.6667, 0.8333, 0.1101], ["Ga", 0.5, 0.0, 0.1101], ["Ga", 0.6667, 0.3333, 0.1101], ["Ga", 0.8333, 0.6667, 0.1101], ["Ga", 0.8333, 0.1667, 0.1101], ["N", 0.1667, 0.6667, 0.1236], ["N", 0.3333, 1.0, 0.1236], ["N", 0.1667, 0.1667, 0.1236], ["N", 0.3333, 0.5, 0.1236], ["N", 0.5, 0.8333, 0.1236], ["N", 0.5, 0.3333, 0.1236], ["N", 0.6667, 0.6667, 0.1236], ["N", 0.8333, 1.0, 0.1236], ["N", 0.6667, 0.1667, 0.1236], ["N", 0.8333, 0.5, 0.1236], ["N", 0.0, 0.8333, 0.1236], ["N", 1.0, 0.3333, 0.1236], ["Ga", 0.1667, 0.6667, 0.1651], ["Ga", 0.3333, 1.0, 0.1651], ["Ga", 0.1667, 0.1667, 0.1651], ["Ga", 0.3333, 0.5, 0.1651], ["Ga", 0.5, 0.8333, 0.1651], ["Ga", 0.5, 0.3333, 0.1651], ["Ga", 0.6667, 0.6667, 0.1651], ["Ga", 0.8333, 1.0, 0.1651], ["Ga", 0.6667, 0.1667, 0.1651], ["Ga", 0.8333, 0.5, 0.1651], ["Ga", 0.0, 0.8333, 0.1651], ["Ga", 1.0, 0.3333, 0.1651], ["N", 0.0, 0.5, 0.1787], ["N", 0.1667, 0.8333, 0.1787], ["N", 0.0, 0.0, 0.1787], ["N", 0.1667, 0.3333, 0.1787], ["N", 0.3333, 0.6667, 0.1787], ["N", 0.3333, 0.1667, 0.1787], ["N", 0.5, 0.5, 0.1787], ["N", 0.6667, 0.8333, 0.1787], ["N", 0.5, 0.0, 0.1787], ["N", 0.6667, 0.3333, 0.1787], ["N", 0.8333, 0.6667, 0.1787], ["N", 0.8333, 0.1667, 0.1787], ["Ga", 0.0, 0.5, 0.2201], ["Ga", 0.1667, 0.8333, 0.2201], ["Ga", 0.0, 0.0, 0.2201], ["Ga", 0.1667, 0.3333, 0.2201], ["Ga", 0.3333, 0.6667, 0.2201], ["Ga", 0.3333, 0.1667, 0.2201], ["Ga", 0.5, 0.5, 0.2201], ["Ga", 0.6667, 0.8333, 0.2201], ["Ga", 0.5, 0.0, 0.2201], ["Ga", 0.6667, 0.3333, 0.2201], ["Ga", 0.8333, 0.6667, 0.2201], ["Ga", 0.8333, 0.1667, 0.2201], ["N", 0.1667, 0.6667, 0.2337], ["N", 0.3333, 1.0, 0.2337], ["N", 0.1667, 0.1667, 0.2337], ["N", 0.3333, 0.5, 0.2337], ["N", 0.5, 0.8333, 0.2337], ["N", 0.5, 0.3333, 0.2337], ["N", 0.6667, 0.6667, 0.2337], ["N", 0.8333, 1.0, 0.2337], ["N", 0.6667, 0.1667, 0.2337], ["N", 0.8333, 0.5, 0.2337], ["N", 0.0, 0.8333, 0.2337], ["N", 1.0, 0.3333, 0.2337], ["H", 0.3333, 1.0, 0.2553], ["H", 0.1667, 0.1667, 0.2553], ["H", 0.3333, 0.5, 0.2553], ["H", 0.5, 0.8333, 0.2553], ["H", 0.6667, 0.6667, 0.2553], ["H", 0.6667, 0.1667, 0.2553], ["H", 0.8333, 0.5, 0.2553], ["H", 0.0, 0.8333, 0.2553], ["H", 1.0, 0.3333, 0.2553], ["O", 0.3485, 0.6826, 0.6345], ["N", 0.8303, 0.5231, 0.8126], ["O", 0.9941, 0.0141, 0.6321], ["O", 0.4137, 0.2308, 0.6909], ["O", 0.5195, 0.4926, 0.9289], ["N", 0.7762, 0.5036, 0.9072], ["Ti", 0.7101, 0.2263, 0.6593], ["Pr", 0.8271, 0.9501, 0.9348], ["N", 0.9064, 0.6275, 0.686], ["O", 0.0504, 0.1066, 0.9011], ["O", 0.4498, 0.7989, 0.7409], ["N", 0.6293, 0.7896, 0.9589], ["Pr", 0.2887, 0.2445, 0.9285], ["O", 0.0105, 0.1737, 0.717], ["N", 0.233, 0.3909, 0.9574], ["N", 0.0564, 0.1352, 0.8379], ["O", 0.4595, 0.1679, 0.8138], ["Pr", 0.4215, 0.6605, 0.9379], ["O", 0.6634, 0.3487, 0.9615], ["Ti", 0.524, 0.0479, 0.8259], ["Ti", 0.0264, 0.6348, 0.8186], ["O", 0.0461, 0.6463, 0.8615], ["O", 0.4881, 0.7148, 0.8845], ["Pr", 0.624, 0.147, 0.9351], ["Ti", 0.6905, 0.5016, 0.94], ["Pr", 0.0354, 0.9135, 0.8658], ["O", 0.8266, 0.1563, 0.9576], ["Ti", 0.6359, 0.3556, 0.8124], ["N", 0.4452, 0.4535, 0.6371], ["N", 0.4526, 0.9412, 0.957], ["Pr", 0.6109, 0.8383, 0.7823], ["O", 0.017, 0.0296, 0.9607], ["O", 0.0895, 0.9619, 0.6827], ["O", 0.2189, 0.7254, 0.6867], ["N", 0.9867, 0.798, 0.8216], ["O", 0.7832, 0.7356, 0.8638], ["O", 0.4708, 0.9914, 0.6334], ["O", 0.2514, 0.3492, 0.6803], ["O", 0.577, 0.0886, 0.6844], ["Ti", 0.3294, 0.5214, 0.652], ["Ti", 0.5819, 0.9057, 0.8718], ["Pr", 0.8735, 0.2485, 0.7401], ["O", 0.1372, 0.8353, 0.6353], ["O", 0.6711, 0.9682, 0.8376], ["Ti", 0.3613, 0.0436, 0.8826], ["O", 0.4846, 0.1959, 0.9027], ["Pr", 0.1944, 0.7207, 0.7366], ["O", 0.9338, 0.4957, 0.7392], ["O", 0.8449, 0.0168, 0.7786], ["O", 0.6706, 0.3433, 0.6367], ["O", 0.994, 0.5051, 0.9602], ["Pr", 0.3182, 0.9771, 0.6713], ["Pr", 0.2218, 0.5708, 0.8644], ["N", 0.3462, 0.1336, 0.9609], ["Ti", 0.5439, 0.9885, 0.7215], ["Pr", 0.0364, 0.979, 0.7867], ["O", 0.7051, 0.2326, 0.8294], ["Pr", 0.4765, 0.2144, 0.742], ["O", 0.251, 0.1942, 0.7701], ["Ti", 0.3573, 0.2862, 0.6611], ["O", 0.7164, 0.7121, 0.7979], ["N", 0.6635, 0.7093, 0.7381], ["N", 0.9971, 0.3312, 0.8801], ["Pr", 0.322, 0.2868, 0.8221], ["O", 0.2221, 0.5257, 0.7493], ["Pr", 0.0293, 0.6726, 0.9252], ["O", 0.8191, 0.83, 0.6724], ["Ti", 0.1581, 0.4931, 0.7919], ["N", 0.7857, 0.1404, 0.6373], ["Ti", 0.5424, 0.7344, 0.7171], ["O", 0.1902, 0.5915, 0.9133], ["N", 0.664, 0.9183, 0.7063], ["O", 0.1442, 0.8108, 0.9645], ["Ti", 0.9815, 0.8681, 0.6528], ["O", 0.6631, 0.4216, 0.7182], ["Pr", 0.8916, 0.1843, 0.8166], ["N", 0.1448, 0.4041, 0.6348], ["O", 0.2986, 0.1477, 0.6355], ["O", 0.3041, 0.4998, 0.8111], ["O", 0.8276, 0.6587, 0.9589], ["N", 0.4459, 0.9535, 0.862], ["Pr", 0.0593, 0.6029, 0.6544], ["N", 0.6346, 0.1228, 0.7477], ["Pr", 0.0014, 0.2088, 0.6637], ["Ti", 0.0911, 0.2337, 0.8724], ["O", 0.5825, 0.3873, 0.7776], ["O", 0.0432, 0.3065, 0.7774], ["O", 0.9824, 0.8259, 0.7516], ["O", 0.362, 0.975, 0.723], ["O", 0.2831, 0.3768, 0.8727], ["Pr", 0.5712, 0.5453, 0.8801], ["N", 0.0397, 0.4613, 0.824], ["O", 0.6818, 0.0097, 0.9019], ["O", 0.268, 0.0919, 0.8582], ["O", 0.4706, 0.9249, 0.7992], ["N", 0.8702, 0.3358, 0.6833], ["Pr", 0.7745, 0.5943, 0.7584], ["O", 0.8653, 0.6793, 0.6318], ["N", 0.5865, 0.4486, 0.8378], ["O", 0.6472, 0.7598, 0.6288], ["N", 0.2194, 0.9273, 0.9084], ["Pr", 0.0338, 0.356, 0.9341], ["Ti", 0.838, 0.4669, 0.7051], ["Pr", 0.8448, 0.4119, 0.8649], ["O", 0.4735, 0.6344, 0.6823], ["Pr", 0.8886, 0.9127, 0.7171], ["O", 0.1499, 0.6695, 0.7884], ["Ti", 0.7882, 0.6675, 0.8269], ["Pr", 0.6798, 0.5935, 0.6635], ["Ti", 0.2943, 0.958, 0.9469], ["Pr", 0.225, 0.3351, 0.736], ["Pr", 0.5872, 0.8839, 0.6555]]}, "structure_after_r2scan": {"lattice_angstrom": [[9.567, 5.524, 0.0], [-9.567, 5.524, 0.0], [0.0, 0.0, 47.192]], "sites_fractional": [["Ga", 0.9967, 0.4948, 0.587], ["Ga", 0.1628, 0.8402, 0.5959], ["Ga", 0.9984, 0.0061, 0.5941], ["Ga", 0.1653, 0.3481, 0.5976], ["Ga", 0.34, 0.6719, 0.5951], ["Ga", 0.3278, 0.1667, 0.5955], ["Ga", 0.4966, 0.4967, 0.5962], ["Ga", 0.6671, 0.8238, 0.5933], ["Ga", 0.494, 0.0006, 0.5953], ["Ga", 0.6647, 0.3324, 0.597], ["Ga", 0.8354, 0.6716, 0.5938], ["Ga", 0.8205, 0.1579, 0.5975], ["N", 0.166, 0.6689, 0.5831], ["N", 0.3277, 0.0011, 0.5811], ["N", 0.1664, 0.1774, 0.5823], ["N", 0.335, 0.5043, 0.581], ["N", 0.5022, 0.8369, 0.5809], ["N", 0.4983, 0.331, 0.5824], ["N", 0.6636, 0.6557, 0.5796], ["N", 0.8293, 0.999, 0.581], ["N", 0.6621, 0.1675, 0.5816], ["N", 0.8309, 0.4993, 0.5811], ["N", 0.0006, 0.8397, 0.5802], ["N", 0.9911, 0.3251, 0.5808], ["Ga", 0.169, 0.6694, 0.5395], ["Ga", 0.3331, 0.0008, 0.5399], ["Ga", 0.1671, 0.1687, 0.5406], ["Ga", 0.334, 0.5001, 0.54], ["Ga", 0.5009, 0.8346, 0.5399], ["Ga", 0.4999, 0.3332, 0.5405], ["Ga", 0.6655, 0.6646, 0.5392], ["Ga", 0.8328, 0.0002, 0.5399], ["Ga", 0.6664, 0.1669, 0.5404], ["Ga", 0.8303, 0.4995, 0.5391], ["Ga", 0.0004, 0.8347, 0.5395], ["Ga", 0.9989, 0.3291, 0.5393], ["N", 0.0, 0.5, 0.5259], ["N", 0.1667, 0.8333, 0.5259], ["N", 0.0, 0.0, 0.5259], ["N", 0.1667, 0.3333, 0.5259], ["N", 0.3333, 0.6667, 0.5259], ["N", 0.3333, 0.1667, 0.5259], ["N", 0.5, 0.5, 0.5259], ["N", 0.6667, 0.8333, 0.5259], ["N", 0.5, 0.0, 0.5259], ["N", 0.6667, 0.3333, 0.5259], ["N", 0.8333, 0.6667, 0.5259], ["N", 0.8333, 0.1667, 0.5259], ["Ga", 0.0, 0.5, 0.4845], ["Ga", 0.1667, 0.8333, 0.4845], ["Ga", 0.0, 0.0, 0.4845], ["Ga", 0.1667, 0.3333, 0.4845], ["Ga", 0.3333, 0.6667, 0.4845], ["Ga", 0.3333, 0.1667, 0.4845], ["Ga", 0.5, 0.5, 0.4845], ["Ga", 0.6667, 0.8333, 0.4845], ["Ga", 0.5, 0.0, 0.4845], ["Ga", 0.6667, 0.3333, 0.4845], ["Ga", 0.8333, 0.6667, 0.4845], ["Ga", 0.8333, 0.1667, 0.4845], ["N", 0.1667, 0.6667, 0.4709], ["N", 0.3333, 1.0, 0.4709], ["N", 0.1667, 0.1667, 0.4709], ["N", 0.3333, 0.5, 0.4709], ["N", 0.5, 0.8333, 0.4709], ["N", 0.5, 0.3333, 0.4709], ["N", 0.6667, 0.6667, 0.4709], ["N", 0.8333, 1.0, 0.4709], ["N", 0.6667, 0.1667, 0.4709], ["N", 0.8333, 0.5, 0.4709], ["N", 0.0, 0.8333, 0.4709], ["N", 1.0, 0.3333, 0.4709], ["Ga", 0.1667, 0.6667, 0.4294], ["Ga", 0.3333, 1.0, 0.4294], ["Ga", 0.1667, 0.1667, 0.4294], ["Ga", 0.3333, 0.5, 0.4294], ["Ga", 0.5, 0.8333, 0.4294], ["Ga", 0.5, 0.3333, 0.4294], ["Ga", 0.6667, 0.6667, 0.4294], ["Ga", 0.8333, 1.0, 0.4294], ["Ga", 0.6667, 0.1667, 0.4294], ["Ga", 0.8333, 0.5, 0.4294], ["Ga", 0.0, 0.8333, 0.4294], ["Ga", 1.0, 0.3333, 0.4294], ["N", 0.0, 0.5, 0.4159], ["N", 0.1667, 0.8333, 0.4159], ["N", 0.0, 0.0, 0.4159], ["N", 0.1667, 0.3333, 0.4159], ["N", 0.3333, 0.6667, 0.4159], ["N", 0.3333, 0.1667, 0.4159], ["N", 0.5, 0.5, 0.4159], ["N", 0.6667, 0.8333, 0.4159], ["N", 0.5, 0.0, 0.4159], ["N", 0.6667, 0.3333, 0.4159], ["N", 0.8333, 0.6667, 0.4159], ["N", 0.8333, 0.1667, 0.4159], ["Ga", 0.0, 0.5, 0.3744], ["Ga", 0.1667, 0.8333, 0.3744], ["Ga", 0.0, 0.0, 0.3744], ["Ga", 0.1667, 0.3333, 0.3744], ["Ga", 0.3333, 0.6667, 0.3744], ["Ga", 0.3333, 0.1667, 0.3744], ["Ga", 0.5, 0.5, 0.3744], ["Ga", 0.6667, 0.8333, 0.3744], ["Ga", 0.5, 0.0, 0.3744], ["Ga", 0.6667, 0.3333, 0.3744], ["Ga", 0.8333, 0.6667, 0.3744], ["Ga", 0.8333, 0.1667, 0.3744], ["N", 0.1667, 0.6667, 0.3608], ["N", 0.3333, 1.0, 0.3608], ["N", 0.1667, 0.1667, 0.3608], ["N", 0.3333, 0.5, 0.3608], ["N", 0.5, 0.8333, 0.3608], ["N", 0.5, 0.3333, 0.3608], ["N", 0.6667, 0.6667, 0.3608], ["N", 0.8333, 1.0, 0.3608], ["N", 0.6667, 0.1667, 0.3608], ["N", 0.8333, 0.5, 0.3608], ["N", 0.0, 0.8333, 0.3608], ["N", 1.0, 0.3333, 0.3608], ["H", 0.3333, 1.0, 0.3392], ["H", 0.1667, 0.1667, 0.3392], ["H", 0.3333, 0.5, 0.3392], ["H", 0.5, 0.8333, 0.3392], ["H", 0.6667, 0.6667, 0.3392], ["H", 0.6667, 0.1667, 0.3392], ["H", 0.8333, 0.5, 0.3392], ["H", 0.0, 0.8333, 0.3392], ["H", 1.0, 0.3333, 0.3392], ["Ga", 1.0, 0.4972, 0.9975], ["Ga", 0.1656, 0.832, 0.0017], ["Ga", 0.0062, 0.0051, 0.9992], ["Ga", 0.1826, 0.3397, 0.9954], ["Ga", 0.3347, 0.6687, 0.0082], ["Ga", 0.3319, 0.1607, 0.9993], ["Ga", 0.5029, 0.5008, 0.0059], ["Ga", 0.6654, 0.8291, 0.997], ["Ga", 0.4963, 0.9937, 0.9967], ["Ga", 0.6696, 0.3343, 0.9997], ["Ga", 0.8383, 0.6682, 0.9981], ["Ga", 0.8387, 0.1642, 0.9974], ["N", 0.1641, 0.6624, 0.014], ["N", 0.3349, 0.9961, 0.0144], ["N", 0.1726, 0.173, 0.0134], ["N", 0.3377, 0.5026, 0.0152], ["N", 0.5032, 0.8348, 0.014], ["N", 0.5011, 0.332, 0.0133], ["N", 0.6719, 0.6661, 0.0135], ["N", 0.8324, 0.9973, 0.0127], ["N", 0.6681, 0.1645, 0.0112], ["N", 0.8367, 0.5009, 0.0129], ["N", 0.9997, 0.8336, 0.0134], ["N", 0.0072, 0.333, 0.011], ["Ga", 0.1638, 0.6658, 0.0558], ["Ga", 0.3343, 0.9998, 0.0549], ["Ga", 0.1672, 0.1678, 0.0542], ["Ga", 0.332, 0.4978, 0.0567], ["Ga", 0.5032, 0.8367, 0.0554], ["Ga", 0.4999, 0.3312, 0.0553], ["Ga", 0.6695, 0.6687, 0.0551], ["Ga", 0.8335, 0.0003, 0.0539], ["Ga", 0.6672, 0.1657, 0.0535], ["Ga", 0.8341, 0.5006, 0.0543], ["Ga", 0.9992, 0.8338, 0.0547], ["Ga", 0.0011, 0.3327, 0.0532], ["N", 0.0, 0.5, 0.0686], ["N", 0.1667, 0.8333, 0.0686], ["N", 0.0, 0.0, 0.0686], ["N", 0.1667, 0.3333, 0.0686], ["N", 0.3333, 0.6667, 0.0686], ["N", 0.3333, 0.1667, 0.0686], ["N", 0.5, 0.5, 0.0686], ["N", 0.6667, 0.8333, 0.0686], ["N", 0.5, 0.0, 0.0686], ["N", 0.6667, 0.3333, 0.0686], ["N", 0.8333, 0.6667, 0.0686], ["N", 0.8333, 0.1667, 0.0686], ["Ga", 0.0, 0.5, 0.1101], ["Ga", 0.1667, 0.8333, 0.1101], ["Ga", 0.0, 0.0, 0.1101], ["Ga", 0.1667, 0.3333, 0.1101], ["Ga", 0.3333, 0.6667, 0.1101], ["Ga", 0.3333, 0.1667, 0.1101], ["Ga", 0.5, 0.5, 0.1101], ["Ga", 0.6667, 0.8333, 0.1101], ["Ga", 0.5, 0.0, 0.1101], ["Ga", 0.6667, 0.3333, 0.1101], ["Ga", 0.8333, 0.6667, 0.1101], ["Ga", 0.8333, 0.1667, 0.1101], ["N", 0.1667, 0.6667, 0.1236], ["N", 0.3333, 1.0, 0.1236], ["N", 0.1667, 0.1667, 0.1236], ["N", 0.3333, 0.5, 0.1236], ["N", 0.5, 0.8333, 0.1236], ["N", 0.5, 0.3333, 0.1236], ["N", 0.6667, 0.6667, 0.1236], ["N", 0.8333, 1.0, 0.1236], ["N", 0.6667, 0.1667, 0.1236], ["N", 0.8333, 0.5, 0.1236], ["N", 0.0, 0.8333, 0.1236], ["N", 1.0, 0.3333, 0.1236], ["Ga", 0.1667, 0.6667, 0.1651], ["Ga", 0.3333, 1.0, 0.1651], ["Ga", 0.1667, 0.1667, 0.1651], ["Ga", 0.3333, 0.5, 0.1651], ["Ga", 0.5, 0.8333, 0.1651], ["Ga", 0.5, 0.3333, 0.1651], ["Ga", 0.6667, 0.6667, 0.1651], ["Ga", 0.8333, 1.0, 0.1651], ["Ga", 0.6667, 0.1667, 0.1651], ["Ga", 0.8333, 0.5, 0.1651], ["Ga", 0.0, 0.8333, 0.1651], ["Ga", 1.0, 0.3333, 0.1651], ["N", 0.0, 0.5, 0.1787], ["N", 0.1667, 0.8333, 0.1787], ["N", 0.0, 0.0, 0.1787], ["N", 0.1667, 0.3333, 0.1787], ["N", 0.3333, 0.6667, 0.1787], ["N", 0.3333, 0.1667, 0.1787], ["N", 0.5, 0.5, 0.1787], ["N", 0.6667, 0.8333, 0.1787], ["N", 0.5, 0.0, 0.1787], ["N", 0.6667, 0.3333, 0.1787], ["N", 0.8333, 0.6667, 0.1787], ["N", 0.8333, 0.1667, 0.1787], ["Ga", 0.0, 0.5, 0.2201], ["Ga", 0.1667, 0.8333, 0.2201], ["Ga", 0.0, 0.0, 0.2201], ["Ga", 0.1667, 0.3333, 0.2201], ["Ga", 0.3333, 0.6667, 0.2201], ["Ga", 0.3333, 0.1667, 0.2201], ["Ga", 0.5, 0.5, 0.2201], ["Ga", 0.6667, 0.8333, 0.2201], ["Ga", 0.5, 0.0, 0.2201], ["Ga", 0.6667, 0.3333, 0.2201], ["Ga", 0.8333, 0.6667, 0.2201], ["Ga", 0.8333, 0.1667, 0.2201], ["N", 0.1667, 0.6667, 0.2337], ["N", 0.3333, 1.0, 0.2337], ["N", 0.1667, 0.1667, 0.2337], ["N", 0.3333, 0.5, 0.2337], ["N", 0.5, 0.8333, 0.2337], ["N", 0.5, 0.3333, 0.2337], ["N", 0.6667, 0.6667, 0.2337], ["N", 0.8333, 1.0, 0.2337], ["N", 0.6667, 0.1667, 0.2337], ["N", 0.8333, 0.5, 0.2337], ["N", 0.0, 0.8333, 0.2337], ["N", 1.0, 0.3333, 0.2337], ["H", 0.3333, 1.0, 0.2553], ["H", 0.1667, 0.1667, 0.2553], ["H", 0.3333, 0.5, 0.2553], ["H", 0.5, 0.8333, 0.2553], ["H", 0.6667, 0.6667, 0.2553], ["H", 0.6667, 0.1667, 0.2553], ["H", 0.8333, 0.5, 0.2553], ["H", 0.0, 0.8333, 0.2553], ["H", 1.0, 0.3333, 0.2553], ["O", 0.3595, 0.6857, 0.6346], ["N", 0.8646, 0.5495, 0.8109], ["O", 0.0044, 0.0153, 0.6331], ["O", 0.4309, 0.2426, 0.6908], ["O", 0.5407, 0.4996, 0.9264], ["N", 0.7999, 0.5103, 0.9058], ["Ti", 0.7275, 0.2368, 0.6596], ["Pr", 0.8339, 0.9495, 0.9344], ["N", 0.9417, 0.6534, 0.6832], ["O", 0.0882, 0.1394, 0.9022], ["O", 0.4765, 0.8255, 0.7427], ["N", 0.6355, 0.7943, 0.9586], ["Pr", 0.3197, 0.2634, 0.9262], ["O", 0.0273, 0.1886, 0.7152], ["N", 0.2535, 0.4021, 0.9574], ["N", 0.0862, 0.1518, 0.8367], ["O", 0.495, 0.1952, 0.8136], ["Pr", 0.4342, 0.6503, 0.9344], ["O", 0.67, 0.346, 0.9603], ["Ti", 0.5615, 0.0754, 0.8251], ["Ti", 0.0623, 0.6567, 0.8177], ["O", 0.0749, 0.6591, 0.8619], ["O", 0.5135, 0.729, 0.8824], ["Pr", 0.648, 0.1511, 0.9329], ["Ti", 0.7091, 0.5025, 0.9383], ["Pr", 0.0661, 0.9389, 0.8661], ["O", 0.8441, 0.1622, 0.9573], ["Ti", 0.6688, 0.3805, 0.8105], ["N", 0.462, 0.4651, 0.6374], ["N", 0.4713, 0.966, 0.9567], ["Pr", 0.6496, 0.8675, 0.7816], ["O", 0.0151, 0.0223, 0.9615], ["O", 0.1069, 0.9765, 0.6833], ["O", 0.2612, 0.7517, 0.6865], ["N", 0.0279, 0.8226, 0.8222], ["O", 0.817, 0.7588, 0.8639], ["O", 0.4738, 0.9911, 0.6334], ["O", 0.2721, 0.3643, 0.6808], ["O", 0.5893, 0.1004, 0.6837], ["Ti", 0.3482, 0.5302, 0.6535], ["Ti", 0.6146, 0.9238, 0.87], ["Pr", 0.8978, 0.2733, 0.7383], ["O", 0.1493, 0.8405, 0.6355], ["O", 0.7057, 0.99, 0.8362], ["Ti", 0.3846, 0.0561, 0.8823], ["O", 0.4955, 0.1984, 0.9059], ["Pr", 0.2184, 0.7453, 0.7363], ["O", 0.9557, 0.5213, 0.7378], ["O", 0.8782, 0.0469, 0.7755], ["O", 0.6798, 0.3457, 0.6366], ["O", 0.003, 0.5017, 0.9587], ["Pr", 0.3327, 0.9915, 0.6717], ["Pr", 0.2471, 0.5807, 0.8631], ["N", 0.332, 0.1329, 0.9609], ["Ti", 0.5634, 0.0097, 0.7219], ["Pr", 0.0595, 0.993, 0.7865], ["O", 0.743, 0.2583, 0.8267], ["Pr", 0.5025, 0.2402, 0.74], ["O", 0.2791, 0.2128, 0.77], ["Ti", 0.3726, 0.2952, 0.6611], ["O", 0.77, 0.7545, 0.7974], ["N", 0.6872, 0.734, 0.7394], ["N", 0.0283, 0.3495, 0.8776], ["Pr", 0.3547, 0.3067, 0.8203], ["O", 0.2534, 0.5513, 0.7473], ["Pr", 0.0529, 0.6754, 0.9232], ["O", 0.8331, 0.8364, 0.6744], ["Ti", 0.1938, 0.5185, 0.7897], ["N", 0.7965, 0.1441, 0.6377], ["Ti", 0.5614, 0.7533, 0.7184], ["O", 0.2101, 0.5957, 0.9133], ["N", 0.6801, 0.9348, 0.706], ["O", 0.1624, 0.8161, 0.9629], ["Ti", 0.9927, 0.8678, 0.6551], ["O", 0.6887, 0.4601, 0.7133], ["Pr", 0.9308, 0.2137, 0.8148], ["N", 0.1587, 0.4126, 0.6352], ["O", 0.3145, 0.1569, 0.6353], ["O", 0.3348, 0.5177, 0.8093], ["O", 0.8376, 0.6586, 0.9583], ["N", 0.4851, 0.9811, 0.862], ["Pr", 0.099, 0.6206, 0.6543], ["N", 0.66, 0.1543, 0.7458], ["Pr", 0.0141, 0.213, 0.6634], ["Ti", 0.1245, 0.2538, 0.8712], ["O", 0.6143, 0.41, 0.7758], ["O", 0.0739, 0.3332, 0.7748], ["O", 0.0132, 0.8442, 0.7499], ["O", 0.3813, 0.9952, 0.7238], ["O", 0.3152, 0.3986, 0.8714], ["Pr", 0.6041, 0.5673, 0.8779], ["N", 0.0736, 0.4847, 0.8221], ["O", 0.7178, 0.0258, 0.9002], ["O", 0.3028, 0.1193, 0.8587], ["O", 0.5083, 0.9546, 0.7984], ["N", 0.8899, 0.351, 0.6831], ["Pr", 0.8042, 0.6195, 0.7576], ["O", 0.8687, 0.6851, 0.6315], ["N", 0.6179, 0.4734, 0.8359], ["O", 0.6621, 0.7751, 0.6298], ["N", 0.2335, 0.9323, 0.9061], ["Pr", 0.0516, 0.3568, 0.9324], ["Ti", 0.865, 0.494, 0.703], ["Pr", 0.8763, 0.4334, 0.8627], ["O", 0.4912, 0.6478, 0.6832], ["Pr", 0.9093, 0.9348, 0.7177], ["O", 0.1833, 0.6938, 0.7872], ["Ti", 0.8296, 0.6956, 0.8263], ["Pr", 0.6928, 0.6033, 0.6653], ["Ti", 0.3074, 0.9708, 0.9453], ["Pr", 0.2392, 0.3467, 0.7357], ["Pr", 0.5898, 0.8897, 0.6566]]}, "definitions": "The barrier for holes is the channel's valence edge less the insulator's, and that for electrons is the insulator's conduction edge less the channel's. By our own rule, the glass's valence edge passes over one filled level for every 20 anions, which in oxides usually puts it 0.2 to 0.7 eV under the highest, and with nitrogen can put it further. Its conduction edge passes over up to as many empty levels that are spread over fewer than ten atoms.", "run_times": ["r²SCAN and HSE06 on the channel's crystal in our DFT code (4 atoms): 11 s on 16 vCPUs (Intel Xeon).", "melt, quench and vibrations of the glass with PET-MAD, 6 runs (99 atoms): 926 to 1,402 s each on 4 vCPUs (AMD EPYC, Intel Xeon).", "r²SCAN relaxation of the glass in our DFT code, 6 runs (99 atoms): 269 to 1,143 s each on 16 vCPUs (Intel Xeon).", "levels of the glass in our DFT code, once with HSE06 and twice with dielectric-dependent PBE0, 6 runs (99 atoms): 393 to 760 s each on 16 vCPUs (Intel Xeon).", "melt and quench of the insulator on the channel with PET-MAD, 10 runs (280 atoms): 1,104 to 1,609 s each on 16 vCPUs (AMD EPYC).", "r²SCAN relaxation of the stack in our DFT code, 10 runs (370 atoms): 671 to 1,800 s each on 16 vCPUs (Intel Xeon)."]}